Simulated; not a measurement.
{"formula": "K4B10O15(OH)4", "space_group": "C2/c", "property": "point defect", "of": {"defect": "Si on B's site", "site": ["B", "8f", 0.036, 0.34, 0.83]}, "method": {"name": "DD-RSH-CAM supercell at one k-point, with the atoms held where r²SCAN left them after a search in PBEsol, and corrected for its size", "program": "VASP 6.6.1, with our DFT code for the band gap and the permittivities, and pydefect 0.10.1 for the correction", "known_error": "Seventeen donors' levels were 0.19 eV from measured ones on average, but the six deeper than 0.1 eV were 0.4 off and the worst 1.7."}, "notes": ["Only the nearest neighbours are listed, so longer bonds may be left out.", "In our tests on nine oxides of Zn, Cd or main-group metals, DD-RSH-CAM's gap was always wider than the measured one, by 0.7 eV on average. So this gap may be too wide, and levels may lie nearer one edge or both than is given.", "The remaining notes are on the crystal's structure and ground state.", "The gap in r²SCAN is typically 20 to 30% too narrow, by our tests."], "caution": "Some of these results are doubtful; see the notes after them.", "values": {"host_band_gap_eV": 10.01, "stable_charges": null, "transition_levels": [{"charges": "+1/-1", "above_valence_band_eV": null, "below_conduction_band_eV": null}]}, "structure": {"cell": {"a": 18.021, "b": 6.852, "c": 13.239, "beta": 95.19}, "sites": [["K", "8f", 0.0611, 0.1333, 0.4326], ["K", "8f", 0.2162, 0.3907, 0.347], ["H", "8f", 0.0625, 0.3428, 0.2239], ["H", "8f", 0.1684, 0.0912, 0.8451], ["B", "8f", 0.036, 0.34, 0.83], ["B", "8f", 0.0828, 0.1569, 0.6879], ["B", "8f", 0.109, 0.3909, 0.9977], ["B", "8f", 0.1303, 0.1645, 0.1453], ["B", "8f", 0.2259, 0.4038, 0.0993], ["O", "4e", 0, 0.5392, 0.25], ["O", "8f", 0.019, 0.2063, 0.6299], ["O", "8f", 0.0731, 0.4598, 0.9104], ["O", "8f", 0.0887, 0.2327, 0.0495], ["O", "8f", 0.0939, 0.2267, 0.233], ["O", "8f", 0.0957, 0.2191, 0.7866], ["O", "8f", 0.136, 0.0474, 0.6455], ["O", "8f", 0.1739, 0.4949, 0.0317], ["O", "8f", 0.2049, 0.0123, 0.8883], ["O", "8f", 0.2089, 0.2414, 0.1503]], "relaxed_in": "r²SCAN", "starting_structure": "a measured one from the Crystallography Open Database"}, "ground_state": {"method": "r²SCAN", "program": "our DFT code", "energy_above_hull_meV_per_atom": 0, "magnetic_order": "none"}, "notes_on_the_results": {"notes": ["Charges from +1 to −1 were calculated, in a supercell of 148 atoms whose images lie 9.6 Å apart. There, at one mean-value k-point, away from Γ, VASP relaxed twelve defect structures with PBEsol, and then, with r²SCAN, the best at each charge that the defect held. A relaxation stops, often at its first step in the second functional, once it is predicted to gain under 4 meV more in the first or 8 meV in the second, and that gain is counted. One that runs out of steps may have up to 50 meV left. The size correction (after Kumagai and Oba) uses a static permittivity of 4.8 to 5.6 by axis. Of three sites it is on the one that is lowest at a charge of +1, by 0.26 and 0.42 eV in PBEsol. Its other charges were started only there, and on another site its levels may differ. Of the five sites that B has, only three were calculated.", "VASP then ran DD-RSH-CAM on three of the defect's structures and on the perfect cell, with the atoms held. Those are the states that were stable in r²SCAN or might become so, and the hybrid hasn't tested any other charge. The valence-band top is the perfect cell's highest level, moved by r²SCAN's step from its k-point to the true top, and the gap of 10.0 eV is DD-RSH-CAM's by our DFT code. DD-RSH-CAM's share of exact exchange falls from 100% at short range to 43% at long range, which is the inverse of the crystal's electronic permittivity, and is half way between at 0.3 Å.", "The study in r²SCAN has these doubts. At a charge of −1, but for the move of the conduction-band bottom to HSE06's, electrons are bound hardly more deeply than in the perfect crystal, if at all, and may lie on the host. So that charge isn't counted. Whether a charge more negative than +1 is stable isn't known, since that turns on an energy that this method can't give. The hybrid ran only on its structures, so a level beside a charge of −1 isn't settled here either.", "As the Fermi level rises through the gap, the defect's charge seems to go from +1 to −1. (+1/−1) isn't settled, and came out 8.13 eV above the valence-band top and 1.88 eV below the conduction-band bottom. It takes more than one electron at once (negative U), and there the charge 0 lies 0.53 eV higher.", "Counting from the valence-band top, the study from r²SCAN's energies, in HSE06's gap of 7.0 eV, has (+1/−1) at 5.70 eV. That puts (+1/−1) 1.31 eV below HSE06's conduction-band bottom. Not all of that study's levels are settled.", "At a charge of +1, it has 4 O at 1.61 to 1.64 Å, where B had 4 O at 1.45 to 1.51 Å. At a charge of −1, it has 3 O at 1.70 to 1.74 Å, where B had 4 O at 1.45 to 1.51 Å (of which 1 O is now 2.95 Å away), and lies 0.3 Å off the site, and one O atom has moved 2.2 Å away from the defect's site.", "At a charge of −1, DD-RSH-CAM leaves a force of 1.2 eV/Å, net of any in the perfect cell, on an atom, so that state might gain up to some tenths of an eV by relaxing."]}, "run_times": {"this_property": ["Our DFT code, r²SCAN DFPT permittivity and Born charges with their ground state (74 atoms, 15 k-points, further k-points of its own for the field's response): 52 s on 16 vCPUs (Intel Xeon).", "Our DFT code, RPA@r²SCAN dielectric matrix at one q-point with its ground state (74 atoms, 3 k-points, 3,396 empty bands, 100 eV screening cutoff): 6.5 min on 16 vCPUs (Intel Xeon).", "Our DFT code, DD-RSH-CAM single point (74 atoms, 9 k-points): 2.6 min on 32 vCPUs (Intel Xeon).", "Our DFT code, DD-RSH-CAM's screened stand-in single point with band energies (74 atoms, 9 k-points, bands at 1 k-point): 3.8 min on 32 vCPUs (Intel Xeon).", "Our DFT code, r²SCAN single point (74 atoms, 15 k-points): 25 s on 16 vCPUs (Intel Xeon).", "Our DFT code, HSE06 single point with band energies (74 atoms, 9 k-points, bands at 1 k-point): 3.9 min on 32 vCPUs (Intel Xeon).", "Our DFT code, r²SCAN single point with band energies (74 atoms, 30 k-points, bands at 4 k-points): 21 s on 16 vCPUs (Intel Xeon).", "Our DFT code, r²SCAN DFPT Γ-point phonons, permittivity and Born charges with their ground state (74 atoms, 15 k-points, further k-points of its own for the field's response): 6.8 min on 16 vCPUs (Intel Xeon).", "pydefect, finite-size charge corrections, 13 runs: 1 to 4 s each on 4 vCPUs, summing to 32 s.", "Its runs, timed or not, include those on the perfect crystal, and the semilocal search for the defect's structures."]}}